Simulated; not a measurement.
{"formula": "(NH4)2Mn(SO4)F3", "space_group": "P2_1/c", "property": "altermagnetism and spin splitting", "method": {"name": "r²SCAN+U+rVV10 (U = 1.7 eV on Mn)", "program": "dft", "known_error": "Its classing of a given order agreed with a second analysis for all 137 antiferromagnets in our tests, and r²SCAN overstated the largest splitting by 40% in the one metal that we set against photoemission (Yang et al., arXiv:2405.12575)."}, "notes": ["These values belong to the calculated collinear order, which may well not be the real one, and another order would have others.", "In the calculated order, spins are opposed in all of the Mn1–Mn2 pairs at 3.67 Å. An element's sites are numbered as they come in the structure. The real crystal's pattern can be another.", "The remaining notes are on the crystal's structure and ground state.", "In our tests on oxides, the gap in r²SCAN with a U missed measured ones by 0.5 eV on average, and was about as often too wide as too narrow.", "r²SCAN+U+rVV10 can choose the wrong magnetic order, or give one to a crystal that really has none."], "caution": "Some of these results are doubtful; see the notes after them.", "values": {"is_altermagnet": true, "largest_spin_moment_within_a_sphere_μB": 3.24, "wave_type": "d", "mean_splitting_in_the_top_1_eV_of_filled_states_eV": 0.001, "mean_splitting_in_the_bottom_1_eV_of_empty_states_eV": 0.002, "largest_splitting_in_those_filled_states_eV": 0.01, "is_clearly_below_other_sorts_of_order": false, "best_other_order_less_best_altermagnet_meV_per_magnetic_atom": 0.0}, "structure": {"cell": {"a": 7.345, "b": 11.012, "c": 8.724, "beta": 91.79}, "sites": [["N", "4e", 0.1821, 0.1849, 0.329], ["N", "4e", 0.3103, 0.6837, 0.8262], ["H", "4e", 0.052, 0.1541, 0.3479], ["H", "4e", 0.1773, 0.2229, 0.8126], ["H", "4e", 0.236, 0.6614, 0.9201], ["H", "4e", 0.2292, 0.1416, 0.2344], ["H", "4e", 0.2552, 0.6455, 0.7288], ["H", "4e", 0.2623, 0.165, 0.4242], ["H", "4e", 0.3176, 0.7763, 0.816], ["H", "4e", 0.4408, 0.6504, 0.843], ["Mn", "2a", 0, 0, 0], ["Mn", "2b", 0.5, 0, 0], ["S", "4e", 0.2503, 0.4996, 0.1954], ["O", "4e", 0.1107, 0.0606, 0.7901], ["O", "4e", 0.1659, 0.5957, 0.1017], ["O", "4e", 0.3408, 0.0922, 0.6037], ["O", "4e", 0.3893, 0.5601, 0.3018], ["F", "4e", 0.0334, 0.6576, 0.4516], ["F", "4e", 0.2425, 0.0039, 0.1021], ["F", "4e", 0.4728, 0.1569, 0.9429]], "relaxed_in": "r²SCAN+U+rVV10 (U = 1.7 eV on Mn)", "starting_structure": "a measured one from the Crystallography Open Database"}, "ground_state": {"method": "r²SCAN+U+rVV10", "program": "dft", "energy_above_hull_meV_per_atom": 1, "magnetic_order": "antiferromagnetic"}, "notes_on_the_results": {"notes": ["It is an altermagnet, of d-wave type. No translation or inversion takes one spin's atoms to the other's, but a twofold screw rotation does. So the two spins' bands are split, with a sign that changes across two surfaces through Γ. Of the orders that were searched, the best that isn't an altermagnet lies within 0.5 meV per Mn of it, which is too close to rank. That compares the best order of each sort on the structure and k-points of the search's rougher runs, and so leaves out what each gains by relaxing. The two oppose about the same shares of the near pairs of spins, so a list of orders by those shares may show them as one. An order that alternates from cell to cell is no altermagnet. For each of the 7 distinct ways to double the cell, the one that is most like this order was also run, with no atom moved from this order's own relaxed structure. The lowest of those, which alternates across the (010) planes, lies within 0.5 meV per Mn of it, which is too close to rank. The energy that is given for the best other order counts the lowest of the doubled cells too.", "The splittings leave out spin–orbit coupling, and are between each band and the same band of the other spin at its k-point. A mean splitting is over a mesh of 251 k-points that is skewed to keep off the planes where symmetry allows no splitting. The largest splitting found in the top 1 eV of the filled states is 0.010 eV, between −1.00 and −0.99 eV from the valence top, at a point near k = (0.15, 0.35, −0.12). Bands are paired in order of energy, which understates a splitting where they cross. Here k is in the reciprocal axes of the conventional cell."]}, "run_times": {"this_property": ["r²SCAN+U+rVV10 single point with band energies (76 atoms, 60 k-points, bands at 125 k-points, spin-polarised): 1.9 min on 16 vCPUs (AMD EPYC).", "r²SCAN+U+rVV10 single point, 8 runs (spin-polarised): from 36 s (76 atoms, 32 k-points) to 2.1 min (152 atoms, 16 k-points) on 16 vCPUs (AMD EPYC), summing to 13 min.", "Together these used 3.9 vCPU-hours."]}}